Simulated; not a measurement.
{"formula": "Au4In2SnBi", "space_group": "Fmmm", "property": "Mössbauer parameters", "of": {"nucleus": "119Sn"}, "method": {"name": "r²SCAN", "program": "dft", "known_error": "In our tests its isomer shifts missed 27 measured ones by 0.12 mm/s on average, and its splittings were typically a quarter off, and too large for tin(II)."}, "notes": ["The parameters are for atoms at rest. Velocities are for the γ ray of 23.87 keV. The splitting has the sign of eQVzz, for the excited level's tabulated quadrupole moment Q of −132 mb (Stone, IAEA, INDC(NDS)-0833, 2021).", "The isomer shift is against CaSnO₃ or SnO₂, from the density at the nucleus by a straight line that is fitted to the measured shifts of 27 sites. How well it ranks similar crystals hasn't been tested.", "Spin–orbit coupling is left out, which can move the gradients at and beside Au, In, Sn and Bi. In our tests it moved some heavy elements' by next to nothing, and Bi's in Bi₂Se₃ by over half."], "values": {"sites": {"Sn": {"isomer_shift_mm_per_s": 2.35, "quadrupole_splitting_mm_per_s": 0.63, "Vzz_1e21_V_per_m2": -6.95, "asymmetry": 0.74, "Vzz_axis": "along c (towards a neighbouring Au)"}}}, "structure": {"cell": {"a": 7.761, "b": 8.482, "c": 11.484}, "sites": [["Au", "8e", 0.25, 0.25, 0], ["Au", "8i", 0, 0, 0.2422], ["In", "8f", 0.25, 0.25, 0.25], ["Sn", "4a", 0, 0, 0], ["Bi", "4b", 0, 0, 0.5]], "relaxed_in": "r²SCAN", "starting_structure": "a calculated one from the Alexandria database"}, "ground_state": {"method": "r²SCAN", "program": "dft", "energy_above_hull_meV_per_atom": 65, "magnetic_order": "none"}, "notes_on_the_results": {"notes": ["By Löwdin's projections, Sn's valence shell holds 1.70 s and 2.55 p electrons, of which the p orbital along the axis of Vzz holds 0.88 electrons, and the two across it 0.83 each on average. These counts move charge from anions to cations, so they compare only between sites with like neighbours, and to about 0.03 electron. In our tests an imbalance of under 0.2 electron followed the gradient poorly. In a few test crystals an s electron was worth about +3.6 mm/s of shift, and a p electron −0.4."]}, "run_times": {"this_property": ["r²SCAN single point with electric field gradients, 2 runs (8 atoms): 13 s (972 k-points) and 21 s (2,304 k-points) on 16 vCPUs (AMD EPYC).", "r²SCAN single point (8 atoms, 576 k-points): 40 s on 4 vCPUs (AMD EPYC).", "Together these used 12 vCPU-minutes."]}}